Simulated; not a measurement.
{"formula": "Cd3TeS2", "space_group": "Fdd2", "property": "point defect", "of": {"defect": "F on Te's site"}, "method": {"name": "HSE06 supercell at one k-point, with the atoms held where r²SCAN+rVV10 left them after a search in PBEsol, and corrected for its size", "program": "VASP 6.6.1, with our DFT code for the band gap and the permittivities, and pydefect 0.10.1 for the correction"}, "notes": ["Charges from +1 to −1 were calculated, in a supercell of 72 atoms whose images lie 12.1 Å apart. There, at one mean-value k-point, away from Γ, VASP relaxed 13 defect structures with PBEsol, and then, with r²SCAN+rVV10, the best at each charge that the defect held. A relaxation stops, often at its first step in the second functional, once it is predicted to gain under 4 meV more in the first or 8 meV in the second, and that gain is counted. One that runs out of steps may have up to 50 meV left. The size correction (after Kumagai and Oba) uses a static permittivity of 9.8 to 9.9 by axis.", "Only the nearest neighbours are listed, so longer bonds may be left out.", "A shallow level's depth isn't the hybrid's own, since the model takes its mass and permittivity from the study in r²SCAN.", "The remaining notes are on the crystal's structure and ground state.", "Without spin–orbit coupling, a narrow gap in r²SCAN+rVV10 of a compound of Sb, Te, Hg or Tl can be too wide as well as too narrow."], "structure": {"cell": {"a": 8.579, "b": 25.74, "c": 12.114}, "sites": [["Cd", "16b", 0.0005, 0.2406, 0], ["Cd", "16b", 0.0184, 0.4186, 0.5164], ["Cd", "16b", 0.0182, 0.0783, 0.511], ["Te", "16b", 0.0017, 0.3295, 0.1331], ["S", "8a", 0, 0, 0.1355], ["S", "8a", 0, 0, 0.6361], ["S", "16b", 0.0006, 0.164, 0.1334]], "relaxed_in": "r²SCAN+rVV10", "starting_structure": "a calculated one from the Alexandria database"}, "values": {"host_band_gap_eV": 1.67, "stable_charges": [1, 0], "transition_levels": [{"charges": "+1/0", "above_valence_band_eV": 1.65, "below_conduction_band_eV": 0.02, "kind": "shallow donor"}]}, "ground_state": {"method": "r²SCAN+rVV10", "program": "our DFT code", "energy_above_hull_meV_per_atom": 23, "magnetic_order": "none"}, "notes_on_the_results": {"notes": ["VASP then ran HSE06 on three of the defect's structures and on the perfect cell, with the atoms held. Those are the states that were stable in r²SCAN or might become so, and the hybrid hasn't tested any other charge. The valence-band top is the perfect cell's highest level, moved by r²SCAN's step from its k-point to the true top, and the gap of 1.7 eV is HSE06's by our DFT code. These values leave out spin–orbit coupling, which narrows the ground state's gap by 0.10 eV.", "As the Fermi level rises through the gap, the defect's charge goes from +1 to 0. (+1/0) is shallow: no deeper state of its electron was found, and a hydrogen-like model with a calculated band mass of 0.14 free-electron masses binds it by roughly 0.019 eV. No negative state was found to be stable in the gap (though the crossing (+1/−1) lies only 0.04 eV inside the conduction band).", "Counting from the valence-band top, the study from r²SCAN+rVV10's energies, in the same gap, has (+1/−1) at 1.51 eV.", "At a charge of +1, it has 3 Cd at 2.34 to 2.40 Å, where Te had 4 Cd at 2.80 Å (of which 1 Cd is now 3.77 Å away), and lies 0.6 Å off the site."], "on_the_method": {"known_error": "Twenty donors' levels were 0.13 eV from measured ones on average, but the eight deeper than 0.1 eV were 0.3 off and the worst 1.2."}}, "run_times": {"this_property": ["Our DFT code, r²SCAN single point (24 atoms, 15 k-points): 34 s on 4 vCPUs (AMD EPYC).", "Our DFT code, r²SCAN single point (24 atoms, 75 k-points): 25 s on 16 vCPUs (AMD EPYC).", "Our DFT code, r²SCAN single point with band energies (24 atoms, 15 k-points, bands at 33 k-points): 31 s on 16 vCPUs (AMD EPYC).", "Our DFT code, r²SCAN single point with band energies (24 atoms, 15 k-points, bands at 4 k-points): 37 s on 4 vCPUs (AMD EPYC).", "Our DFT code, HSE06 single point (24 atoms, 32 k-points): 5.4 min on 32 vCPUs (AMD EPYC).", "Our DFT code, r²SCAN single point with band energies (24 atoms, 32 k-points, bands at 4 k-points): 42 s on 4 vCPUs (AMD EPYC).", "Our DFT code, r²SCAN DFPT Γ-point phonons, permittivity and Born charges with their ground state (24 atoms, 48 k-points, further k-points of its own for the field's response): 7.0 min on 16 vCPUs (AMD EPYC).", "pydefect, finite-size charge corrections, 16 runs: 2 to 3 s each on 4 vCPUs, summing to 34 s.", "Its runs, timed or not, include those on the perfect crystal, and the semilocal search for the defect's structures."]}}